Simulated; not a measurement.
{"formula": "CsH", "space_group": "Fm-3m", "property": "the elastic constants, and the bulk, shear and Young's moduli", "method": {"name": "small strains, starting from the crystal as relaxed in AM05", "program": "VASP 6.6.1", "run_in": "AM05", "as_run": ["VASP strained the relaxed crystal, in AM05."], "in_general": "The cell is strained slightly along each independent direction, its atoms are relaxed, and the elastic constants are read from the stresses, in the ground state's own method and magnetic order. The moduli are Hill's means for a dense polycrystal at 0 K. They say how a perfect crystal gives at first, and nothing of when it yields or breaks. Our DFT code, VASP or ABINIT gives the forces and stresses, and our own scripts fit the constants to them. Outside our DFT code they also relax the atoms, and they correct VASP's stress for its cutoff."}, "notes": ["VASP strained the relaxed crystal, in AM05."], "structure": {"cell": {"a": 6.399}, "sites": [["Cs", "4a", 0, 0, 0], ["H", "4b", 0.5, 0.5, 0.5]], "relaxed_in": "AM05", "starting_structure": "a measured one from the Crystallography Open Database"}, "values": {"bulk_modulus_in_GPa": 9, "shear_modulus_in_GPa": 7, "Young's_modulus_in_GPa": 16}, "notes_on_the_results": {"notes": ["Elastic constants in GPa (atoms relaxed under strains of about 1%): C₁₁ = 20.4, C₁₂ = 2.7, C₄₄ = 5.8.", "A polycrystal, by Hill's mean: bulk modulus 8.6 GPa, shear modulus 6.9 GPa, Young's modulus 16.3 GPa, Poisson's ratio 0.18."]}, "run_times": {"this_calculation": ["The learned potential PET-OMat, finite-difference Hessian to precondition DFT's relaxation, 2 runs (2 atoms): 1 s each on 4 vCPUs (AMD EPYC).", "VASP, AM05 relaxation in a fixed cell for the elastic constants, 2 runs (2 atoms, 7×7×7 k-mesh, 1 step): 13 to 20 s each on 16 vCPUs.", "Together these used 8.9 vCPU-minutes."]}}